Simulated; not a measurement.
{"material": "amorphous SiO₂/largely crystalline HfO₂ with an oxide layer of 75% Pb and 25% Ta", "family": "dipole layers between amorphous silica and largely crystalline hafnia", "design": {"dopant": "Pb", "codopant": "Ta", "share": 25}, "added_cations_1e14_per_cm2": {"Pb": 5.44, "Ta": 1.81}, "method": "Learned potentials made this structure. NEP89 quenched the two films, and PET-MAD relaxed them, and then, with every mass set to 25 u, melted the middle of the stack at 5000 K, held it at 3200 K for 4.5 ps, cooled it to 1400 K in 9 ps and then to 100 K, and relaxed it. r²SCAN at 500 eV (PAW, Γ point, dipole correction) then relaxed it for up to 12 steps, towards 0.12 eV/Å. Atoms tagged 0 stayed where the potentials put them, and those tagged 2 moved as one body. The undoped stacks' and crystalline oxides' values were calculated beforehand in the DFT code, with the same PAW files. A threshold shift is the vacuum step of a blank, which is the same stack with a layer of HfO₂, less this stack's.", "check_against_measurements": "This method missed its check: for six elements, differences between mean shifts were 0.32 V off, where 0.25 was allowed and predicting no change gives 0.44. That supports a large change's direction, and not its size. The other quantities are unchecked. No measured shift was compared for Pb.", "limits": "There is no silicon channel, gate metal or fixed charge, and the layer was put at the interface by hand. The potentials have no explicit long-range electrostatics. PET-MAD's energies favour large dipoles more than r²SCAN's do, so it probably exaggerates differences between layers. The slab's free faces can set its gap. The melt's height is fixed by an assumed volume for each oxide, which the added thickness mostly repeats.", "note": "This is one small glass. Its step scatters from glass to glass by 0.6 to 1.2 V, depending on the layer, so only the mean of many is a prediction. A state's shares are as the DFT code divides it among the atoms, and another division would give other shares.", "zero_of_the_shifts": "The blank only adds HfO₂ to HfO₂, which should shift nothing, yet its vacuum step lies 0.26 ± 0.05 V from that of the stack with no layer, for an unknown cause. So the zero of these shifts is unsure by about that much, and those from the blank were mostly more negative than the measured ones.", "threshold_shift_of_all_cells_V": {"mean": -0.718, "standard_error": 0.073, "cells": 128, "mean_from_the_stack_with_no_layer": -0.453}, "r2SCAN": {"vacuum_step_hafnia_less_silica_eV": -0.487, "slab_gap_eV": 2.922, "highest_filled_state_shares": {"O": 0.86, "Si": 0.01, "Hf": 0.03, "Pb": 0.1, "Ta": 0.0}, "lowest_empty_state_shares": {"O": 0.31, "Si": 0.02, "Hf": 0.01, "Pb": 0.66, "Ta": 0.0}, "threshold_shift_V": -1.44, "largest_force_left_eV_per_angstrom": 0.087, "dopants": {"Pb": {"effective_coordination_number": 3.21, "oxygen_bond_angstrom": 2.336, "share_of_its_oxygens_on_Si": 0.4, "share_of_its_oxygens_on_Hf": 0.6}, "Ta": {"effective_coordination_number": 5.07, "oxygen_bond_angstrom": 1.955, "share_of_its_oxygens_on_Si": 0.1, "share_of_its_oxygens_on_Hf": 0.7}}, "Si_O_Si_bridges": 44, "oxygens_on_one_Si": 8, "O_O_bonds": 0}, "structure_from_the_learned_potentials": {"cell_angstrom": [10.5, 10.5, 30.0], "elements": "O O O O Si O O Si Si Si O O Si O O O O Si Si O O O O O Si Si O Si O O O O O Si Si Si O Si Si Si Si O O O O O O Si O O O O O O O O O O Si Si Si O O Si O O Si O O O Si O O O O O Hf O O Hf O O O O Hf O O O O O O O Hf O Hf O Hf O O Hf O O Hf Hf Hf Hf O Hf Hf O O Hf O O Hf O O O O O O Hf Hf O Hf O O O O O Hf Hf Hf O O Hf O Hf O O Hf O O O Pb Pb Ta O O O Pb O O O Pb O O Pb Pb O O O Ta", "tags": "1011010000011000100100010110010101111111100011011001010111101110100100012111122221221221111122111222111211122112121221212111211212122222122112221111111111111111111", "positions_angstrom": [[2.867, 7.163, 10.052], [8.428, 9.501, 7.554], [1.226, 2.467, 9.776], [1.719, 5.626, 13.436], [6.46, 1.243, 6.077], [7.714, 7.074, 11.99], [7.334, 5.438, 5.794], [0.918, 10.482, 6.591], [5.293, 10.36, 8.322], [8.407, 6.592, 6.253], [3.147, 2.494, 6.16], [9.724, 5.594, 12.677], [6.857, 8.124, 11.164], [2.041, 4.934, 6.13], [6.105, 4.55, 8.044], [6.341, 0.931, 7.67], [5.101, 10.329, 9.914], [0.314, 2.493, 8.404], [7.405, 8.448, 8.249], [1.871, 9.832, 10.379], [0.814, 1.424, 7.314], [8.409, 8.034, 5.422], [5.873, 8.886, 7.861], [4.688, 5.277, 10.189], [0.693, 5.272, 6.998], [6.16, 0.274, 11.046], [5.398, 1.286, 12.034], [3.574, 0.929, 6.205], [9.287, 2.164, 8.797], [3.205, 2.893, 11.542], [3.861, 0.274, 7.681], [3.092, 9.557, 12.784], [2.281, 0.068, 5.693], [0.616, 9.458, 9.425], [3.2, 6.104, 13.826], [0.715, 5.124, 12.302], [5.593, 3.758, 12.528], [1.329, 6.736, 9.716], [8.955, 1.225, 10.113], [8.479, 6.457, 13.302], [1.733, 9.97, 12.034], [7.872, 6.982, 7.745], [10.147, 10.115, 5.643], [5.003, 0.852, 5.407], [6.706, 9.538, 11.982], [0.259, 7.931, 9.834], [0.218, 3.897, 7.663], [4.799, 2.73, 11.58], [1.445, 1.086, 12.168], [9.927, 5.966, 6.227], [1.153, 6.205, 8.226], [5.394, 7.654, 10.741], [7.592, 0.254, 5.417], [0.447, 9.203, 12.649], [3.555, 4.084, 8.171], [7.388, 0.821, 10.161], [3.956, 6.426, 12.443], [5.302, 2.862, 10.0], [1.632, 2.453, 11.37], [6.264, 4.364, 6.412], [4.163, 6.643, 10.857], [9.892, 10.423, 9.888], [0.987, 5.593, 10.79], [4.898, 4.13, 9.084], [9.111, 2.082, 11.47], [6.743, 2.852, 5.962], [3.355, 4.049, 6.545], [0.778, 3.53, 12.226], [0.94, 9.397, 7.795], [4.732, 4.597, 5.857], [8.635, 9.6, 5.944], [7.655, 8.479, 9.825], [4.48, 9.506, 22.777], [6.667, 9.949, 15.535], [8.92, 2.496, 19.374], [5.96, 0.925, 20.292], [9.786, 4.347, 19.468], [7.248, 0.759, 24.537], [1.95, 9.504, 22.571], [0.708, 2.506, 24.159], [7.248, 7.762, 24.549], [4.374, 7.746, 17.102], [7.248, 4.255, 24.543], [4.805, 4.26, 24.586], [4.452, 0.667, 18.975], [4.805, 7.754, 24.588], [4.484, 2.508, 22.772], [8.272, 7.686, 20.924], [6.624, 2.504, 15.047], [8.38, 4.386, 21.025], [0.626, 4.217, 20.953], [4.359, 4.467, 17.338], [5.953, 2.506, 24.166], [9.727, 9.505, 22.78], [6.026, 4.258, 14.548], [6.038, 4.188, 20.101], [7.186, 2.546, 20.403], [4.806, 0.758, 24.588], [7.199, 6.015, 22.588], [5.952, 9.506, 24.169], [5.754, 6.337, 18.827], [2.817, 7.766, 20.857], [6.88, 1.187, 16.496], [0.703, 6.006, 24.162], [1.939, 2.631, 20.375], [1.813, 9.773, 20.446], [8.268, 9.307, 18.835], [3.365, 7.756, 23.057], [5.948, 6.007, 24.169], [0.202, 6.245, 19.456], [3.151, 0.794, 20.941], [8.612, 7.758, 23.07], [6.652, 5.129, 16.265], [7.198, 9.508, 22.584], [7.026, 6.095, 20.509], [4.482, 6.008, 22.769], [10.06, 4.26, 24.59], [3.204, 2.237, 18.81], [2.002, 7.759, 24.535], [6.679, 2.733, 18.115], [9.728, 6.01, 22.776], [1.92, 5.84, 20.469], [7.037, 9.378, 20.44], [8.396, 0.532, 20.873], [3.368, 4.257, 23.054], [3.148, 7.274, 14.942], [1.761, 5.38, 16.498], [1.955, 2.509, 22.571], [0.896, 3.392, 18.615], [2.002, 4.253, 24.528], [4.34, 7.83, 19.267], [3.37, 0.756, 23.054], [8.616, 4.258, 23.069], [10.061, 0.758, 24.588], [9.731, 2.51, 22.776], [0.707, 9.504, 24.161], [8.759, 0.878, 17.218], [8.618, 0.758, 23.066], [2.001, 0.754, 24.525], [5.694, 7.757, 20.844], [9.47, 0.476, 19.069], [1.952, 6.013, 22.575], [10.059, 7.754, 24.593], [7.204, 2.512, 22.582], [3.858, 9.505, 14.845], [9.175, 9.744, 13.776], [6.248, 4.573, 18.03], [5.7, 9.328, 18.826], [3.155, 4.297, 20.9], [4.081, 5.029, 14.725], [9.955, 7.688, 17.993], [3.155, 9.581, 18.971], [0.371, 9.333, 19.107], [0.677, 1.0, 20.236], [2.22, 2.991, 16.913], [8.062, 5.365, 18.686], [2.948, 6.34, 18.692], [7.93, 3.953, 11.407], [6.768, 8.222, 16.89], [8.793, 7.601, 14.345], [4.998, 0.918, 17.126], [7.533, 5.198, 13.687], [3.421, 6.048, 16.768]]}, "structure_after_r2SCAN": {"cell_angstrom": [10.5, 10.5, 30.0], "elements": "O O O O Si O O Si Si Si O O Si O O O O Si Si O O O O O Si Si O Si O O O O O Si Si Si O Si Si Si Si O O O O O O Si O O O O O O O O O O Si Si Si O O Si O O Si O O O Si O O O O O Hf O O Hf O O O O Hf O O O O O O O Hf O Hf O Hf O O Hf O O Hf Hf Hf Hf O Hf Hf O O Hf O O Hf O O O O O O Hf Hf O Hf O O O O O Hf Hf Hf O O Hf O Hf O O Hf O O O Pb Pb Ta O O O Pb O O O Pb O O Pb Pb O O O Ta", "tags": "1011010000011000100100010110010101111111100011011001010111101110100100012111122221221221111122111222111211122112121221212111211212122222122112221111111111111111111", "positions_angstrom": [[2.882, 7.193, 9.976], [8.428, 9.501, 7.554], [1.227, 2.471, 9.768], [1.6, 5.745, 13.348], [6.46, 1.243, 6.077], [7.58, 6.99, 11.996], [7.334, 5.438, 5.794], [0.918, 10.482, 6.591], [5.293, 10.36, 8.322], [8.407, 6.592, 6.253], [3.147, 2.494, 6.16], [9.644, 5.529, 12.452], [6.832, 8.103, 11.144], [2.041, 4.934, 6.13], [6.105, 4.55, 8.044], [6.341, 0.931, 7.67], [5.115, 10.364, 9.914], [0.314, 2.493, 8.404], [7.405, 8.448, 8.249], [1.969, 9.856, 10.315], [0.814, 1.424, 7.314], [8.409, 8.034, 5.422], [5.873, 8.886, 7.861], [4.664, 5.277, 10.179], [0.693, 5.272, 6.998], [6.19, 0.264, 11.053], [5.513, 1.339, 12.03], [3.574, 0.929, 6.205], [9.287, 2.164, 8.797], [3.215, 2.798, 11.526], [3.861, 0.274, 7.681], [3.355, 9.769, 12.683], [2.281, 0.068, 5.693], [0.669, 9.468, 9.433], [3.094, 6.188, 13.747], [0.686, 5.109, 12.217], [5.536, 3.842, 12.453], [1.352, 6.741, 9.702], [8.98, 1.216, 10.113], [8.471, 6.388, 13.233], [1.947, 9.988, 11.976], [7.872, 6.982, 7.745], [10.147, 10.115, 5.643], [5.003, 0.852, 5.407], [6.712, 9.508, 11.961], [0.299, 7.947, 9.862], [0.218, 3.897, 7.663], [4.813, 2.725, 11.557], [1.388, 1.042, 12.13], [9.927, 5.966, 6.227], [1.153, 6.205, 8.226], [5.382, 7.671, 10.649], [7.592, 0.254, 5.417], [0.774, 9.054, 12.632], [3.555, 4.084, 8.171], [7.43, 0.767, 10.15], [3.89, 6.502, 12.383], [5.302, 2.852, 9.973], [1.632, 2.42, 11.361], [6.264, 4.364, 6.412], [4.155, 6.668, 10.805], [9.95, 10.43, 9.916], [1.047, 5.542, 10.719], [4.898, 4.13, 9.084], [9.124, 2.088, 11.459], [6.743, 2.852, 5.962], [3.355, 4.049, 6.545], [0.819, 3.517, 12.229], [0.94, 9.397, 7.795], [4.732, 4.597, 5.857], [8.635, 9.6, 5.944], [7.682, 8.438, 9.824], [3.948, 9.572, 22.721], [5.889, 10.009, 15.472], [8.425, 2.552, 19.297], [5.451, 1.031, 20.242], [9.301, 4.408, 19.406], [6.717, 0.826, 24.481], [1.419, 9.57, 22.515], [0.177, 2.572, 24.103], [6.716, 7.828, 24.493], [3.893, 7.908, 17.098], [6.716, 4.321, 24.487], [4.273, 4.326, 24.53], [3.926, 0.751, 18.964], [4.273, 7.82, 24.532], [3.952, 2.574, 22.716], [7.771, 7.747, 20.877], [6.236, 2.581, 15.018], [7.87, 4.446, 20.958], [0.118, 4.28, 20.894], [3.946, 4.558, 17.262], [5.422, 2.573, 24.11], [9.195, 9.572, 22.724], [5.867, 4.366, 14.465], [5.555, 4.278, 19.993], [6.697, 2.636, 20.339], [4.275, 0.825, 24.532], [6.668, 6.081, 22.532], [5.42, 9.572, 24.113], [5.314, 6.458, 18.732], [2.296, 7.832, 20.797], [6.319, 1.255, 16.46], [0.171, 6.073, 24.106], [1.42, 2.701, 20.318], [1.29, 9.839, 20.391], [7.772, 9.322, 18.826], [2.834, 7.822, 23.001], [5.416, 6.073, 24.113], [-0.272, 6.303, 19.379], [2.626, 0.864, 20.877], [8.081, 7.824, 23.014], [6.271, 5.278, 16.207], [6.666, 9.574, 22.528], [6.534, 6.181, 20.455], [3.951, 6.074, 22.713], [9.529, 4.326, 24.534], [2.706, 2.337, 18.768], [1.47, 7.826, 24.479], [6.201, 2.816, 18.02], [9.197, 6.076, 22.72], [1.436, 5.906, 20.402], [6.525, 9.454, 20.403], [7.882, 0.602, 20.81], [2.837, 4.324, 22.998], [3.024, 7.339, 14.866], [1.41, 5.53, 16.344], [1.423, 2.575, 22.515], [0.416, 3.485, 18.53], [1.47, 4.319, 24.472], [3.83, 7.918, 19.232], [2.838, 0.823, 22.998], [8.084, 4.325, 23.013], [9.53, 0.824, 24.532], [9.199, 2.576, 22.72], [0.175, 9.57, 24.105], [8.144, 0.835, 17.176], [8.087, 0.824, 23.01], [1.47, 0.82, 24.469], [5.183, 7.828, 20.791], [8.952, 0.52, 19.025], [1.42, 6.079, 22.519], [9.528, 7.821, 24.537], [6.672, 2.578, 22.526], [3.594, 9.754, 14.982], [9.48, 9.629, 13.607], [5.807, 4.668, 17.952], [5.197, 9.438, 18.787], [2.645, 4.362, 20.837], [3.911, 5.06, 14.613], [9.448, 7.732, 17.924], [2.643, 9.656, 18.933], [-0.132, 9.402, 19.031], [0.16, 1.069, 20.164], [1.823, 3.116, 16.857], [7.608, 5.453, 18.63], [2.506, 6.404, 18.621], [7.903, 3.935, 11.35], [6.257, 8.307, 16.905], [8.947, 7.55, 14.19], [4.425, 1.054, 17.094], [7.572, 5.14, 13.736], [3.052, 6.166, 16.687]]}, "run_times": ["melt and quench of 2 cells with the learned potential PET-MAD, 64 runs (163 atoms): 2,686 to 6,185 s each on 4 vCPUs (AMD EPYC).", "r²SCAN relaxation, 128 runs (163 atoms): 104 to 767 s each on 16 vCPUs (AMD EPYC, Intel Xeon).", "HSE06 single point, 4 runs (163 atoms): 394 to 766 s each on 16 vCPUs (AMD EPYC, Intel Xeon)."]}